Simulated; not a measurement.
{"series": "The ions of SnMe₄₋ₙEtₙ, in the gas", "what_changes": "the number of Me ligands that Et replaces, n", "about": "These values are gathered from the members' own records, and the series may have further members that aren't given here. A pair of members is compared in the methods that have both. The methods disagree on it if two put it in opposite orders, each by more than any stated margin, and it's otherwise too close to tell if one is within that margin. Signs are counted likewise. A percentage is null where the mean size is within the margin. Agreement between methods doesn't show that they're right.", "quantities": [{"quantity": "the vertical ionisation energy, in eV", "methods_and_checks": ["Single points in PySCF, in a triple-zeta basis with diffuse functions (quadruple zeta for CCSD(T)), on ωB97X-D3(BJ) structures, with a shared spin–orbit shift and, unless the value is vertical, zero-point energy. A member may never have been made. The check that follows covers only the members that are marked as within it. On 58 measured vertical ionisation energies of main-group molecules (all closed-shell, and mostly halides, hydrides and organics), ωB97M-V is off by a mean of 0.14 eV (1.3%), which passes the limit of 3% that was set beforehand, as do its trends."], "members": [{"member": "SnMe4", "ωB97M-V": 9.66, "PBE0-D3(BJ)": 9.36, "r²SCAN-D4": 9.16, "B2GP-PLYP-D3(BJ)": 9.57, "CCSD(T)": 9.71}, {"member": "SnMe3Et", "ωB97M-V": 9.16, "PBE0-D3(BJ)": 8.93, "r²SCAN-D4": 8.77, "B2GP-PLYP-D3(BJ)": 9.09, "CCSD(T)": 9.24}, {"member": "SnEt4", "ωB97M-V": 8.86, "PBE0-D3(BJ)": 8.5, "r²SCAN-D4": 8.25, "B2GP-PLYP-D3(BJ)": 8.75}], "agreement": {"margin": 0.05, "all methods": {"on_each_member's_sign": {"agree": 3, "disagree": 0}, "on_each_pair's_order": {"agree": 3, "disagree": 0}}, "PBE0-D3(BJ) against ωB97M-V": {"on_each_member's_sign": {"agree": 3, "disagree": 0}, "on_each_pair's_order": {"agree": 3, "disagree": 0}, "mean_difference": -0.297, "mean_absolute_difference_as_percent_of_the_mean_size": 3.2, "mean_absolute_difference_in_changes_between_members_as_percent_of_their_mean_size": 16.2}, "r²SCAN-D4 against ωB97M-V": {"on_each_member's_sign": {"agree": 3, "disagree": 0}, "on_each_pair's_order": {"agree": 3, "disagree": 0}, "mean_difference": -0.5, "mean_absolute_difference_as_percent_of_the_mean_size": 5.4, "mean_absolute_difference_in_changes_between_members_as_percent_of_their_mean_size": 27.5}, "B2GP-PLYP-D3(BJ) against ωB97M-V": {"on_each_member's_sign": {"agree": 3, "disagree": 0}, "on_each_pair's_order": {"agree": 3, "disagree": 0}, "mean_difference": -0.09, "mean_absolute_difference_as_percent_of_the_mean_size": 1.0, "mean_absolute_difference_in_changes_between_members_as_percent_of_their_mean_size": 5.0}, "CCSD(T) against ωB97M-V": {"on_each_member's_sign": {"agree": 2, "disagree": 0}, "on_each_pair's_order": {"agree": 1, "disagree": 0}, "mean_difference": 0.065, "mean_absolute_difference_as_percent_of_the_mean_size": 0.7, "mean_absolute_difference_in_changes_between_members_as_percent_of_their_mean_size": 6.0}}}, {"quantity": "the adiabatic ionisation energy, in eV", "methods_and_checks": ["Single points in PySCF, in a triple-zeta basis with diffuse functions (quadruple zeta for CCSD(T)), on ωB97X-D3(BJ) structures, with a shared spin–orbit shift and, unless the value is vertical, zero-point energy. A member may never have been made. Each ion has the lowest form that any start reached. Other isomers weren't searched for, and may lie lower. The check that follows covers only the members that are marked as within it. On 34 measured adiabatic ionisation energies of main-group molecules (mostly small hydrides, halides and alkyls, and none of Ga, In, Sn or Zn), ωB97M-V is off by a mean of 0.16 eV (1.6%), which passes the limit of 3% that was set beforehand, as do its trends."], "members": [{"member": "SnMe4", "ωB97M-V": 8.62, "PBE0-D3(BJ)": 8.49, "r²SCAN-D4": 8.38, "B2GP-PLYP-D3(BJ)": 8.56, "CCSD(T)": 8.7}, {"member": "SnMe3Et", "ωB97M-V": 8.13, "PBE0-D3(BJ)": 7.97, "r²SCAN-D4": 7.86, "B2GP-PLYP-D3(BJ)": 8.09, "CCSD(T)": 8.24}, {"member": "SnEt4", "ωB97M-V": 7.95, "PBE0-D3(BJ)": 7.77, "r²SCAN-D4": 7.65, "B2GP-PLYP-D3(BJ)": 7.9}], "agreement": {"margin": 0.05, "all methods": {"on_each_member's_sign": {"agree": 3, "disagree": 0}, "on_each_pair's_order": {"agree": 3, "disagree": 0}}, "PBE0-D3(BJ) against ωB97M-V": {"on_each_member's_sign": {"agree": 3, "disagree": 0}, "on_each_pair's_order": {"agree": 3, "disagree": 0}, "mean_difference": -0.157, "mean_absolute_difference_as_percent_of_the_mean_size": 1.9, "mean_absolute_difference_in_changes_between_members_as_percent_of_their_mean_size": 7.5}, "r²SCAN-D4 against ωB97M-V": {"on_each_member's_sign": {"agree": 3, "disagree": 0}, "on_each_pair's_order": {"agree": 3, "disagree": 0}, "mean_difference": -0.27, "mean_absolute_difference_as_percent_of_the_mean_size": 3.3, "mean_absolute_difference_in_changes_between_members_as_percent_of_their_mean_size": 9.0}, "B2GP-PLYP-D3(BJ) against ωB97M-V": {"on_each_member's_sign": {"agree": 3, "disagree": 0}, "on_each_pair's_order": {"agree": 3, "disagree": 0}, "mean_difference": -0.05, "mean_absolute_difference_as_percent_of_the_mean_size": 0.6, "mean_absolute_difference_in_changes_between_members_as_percent_of_their_mean_size": 3.0}, "CCSD(T) against ωB97M-V": {"on_each_member's_sign": {"agree": 2, "disagree": 0}, "on_each_pair's_order": {"agree": 1, "disagree": 0}, "mean_difference": 0.095, "mean_absolute_difference_as_percent_of_the_mean_size": 1.1, "mean_absolute_difference_in_changes_between_members_as_percent_of_their_mean_size": 6.1}}}, {"quantity": "the peak of the total cross section for ionisation by electrons, in Å²", "methods_and_checks": ["The binary-encounter-Bethe (BEB) model, on PySCF's Hartree–Fock orbitals with its threshold moved to DFT's ionisation energy, or on G₀W₀'s levels from ωB97X-D3(BJ). Both have core potentials beyond Ne. On 13 measured peak cross sections of main-group molecules (etchants, CO2 and halides of Si, Ga, Ge and Sn), BEB on Hartree–Fock's levels is off by a mean of 1.54 Å² (20.6%), and it misses the limits that were set beforehand (20% in values, 50% in their differences, and 85% of those with the right sign). On those 13, BEB on G₀W₀'s levels is off by 22.7%, and misses the limits too. On 7 more (alcohols, oxides of nitrogen and C2H2), which are too few to judge, the two are off by 12.5% and 20.6%, or 16.1% and 19.5% with a rough value for SiMe4."], "members": [{"member": "SnMe4", "BEB on Hartree–Fock's levels": 16.5, "BEB on G₀W₀'s levels": 17.5}, {"member": "SnMe3Et", "BEB on Hartree–Fock's levels": 18.6, "BEB on G₀W₀'s levels": 20.5}, {"member": "SnEt4", "BEB on Hartree–Fock's levels": 27.1, "BEB on G₀W₀'s levels": 29.4}], "agreement": {"BEB on G₀W₀'s levels against BEB on Hartree–Fock's levels": {"on_each_member's_sign": {"agree": 3, "disagree": 0}, "on_each_pair's_order": {"agree": 3, "disagree": 0}, "mean_difference": 1.73, "mean_absolute_difference_as_percent_of_the_mean_size": 8.4, "mean_absolute_difference_in_changes_between_members_as_percent_of_their_mean_size": 12.3}}}, {"quantity": "the mean static electronic polarisability, in Å³", "methods_and_checks": ["ωB97M-V without its VV10 term, in PySCF, with all electrons in x2c-TZVPPall and diffuse functions. The polarisability is the electronic part alone, from the dipole in small static fields. The check that follows covers only the members that are marked as within it. On 16 measured polarisabilities (of hydrides, halides, three metallocenes and OsO4), ωB97M-V is off by a mean of 0.31 Å³ (3.6%), which passes the limit of 6% that was set beforehand, as do its trends."], "members": [{"member": "SnMe4", "ωB97M-V": 13.8}, {"member": "SnMe3Et", "ωB97M-V": 15.6}, {"member": "SnEt4", "ωB97M-V": 20.9}]}]}